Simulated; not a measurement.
{"formula": "NaAc2OsO6", "space_group": "P2_1/c", "property": "band gap", "method": {"name": "HSE06, without phonons or spin–orbit coupling", "program": "dft", "known_error": "In our one test on a magnet of a 4d or 5d metal HSE06's gap was about 2 eV wider than the measured one, and in 44 magnetic insulators of 3d metals it missed by 0.7 eV on average."}, "notes": ["Whether the gap is direct is judged in the zone of the magnetic cell, which is twice as large as the crystal's primitive cell and folds its bands.", "Excitations within a partly filled d shell can absorb light far below this gap.", "Spin–orbit coupling, which is left out, may change this gap.", "The remaining notes are on the crystal's structure and ground state.", "The magnetic orders were compared without spin–orbit coupling, which is strong on Os, and can change which is lowest.", "r²SCAN can choose the wrong magnetic order, or give one to a crystal that really has none."], "caution": "The crystal's structure or ground state is in some doubt; see the notes after the results.", "structure": {"cell": {"a": 5.771, "b": 5.951, "c": 10.022, "beta": 125.08}, "sites": [["Na", "2a", 0, 0, 0], ["Ac", "4e", 0.2387, 0.0514, 0.749], ["Os", "2d", 0.5, 0, 0.5], ["O", "4e", 0.1818, 0.1857, 0.4585], ["O", "4e", 0.2692, 0.7266, 0.4512], ["O", "4e", 0.3538, 0.0276, 0.2685]], "relaxed_in": "r²SCAN", "starting_structure": "a calculated one from the Alexandria database"}, "values": {"band_gap_eV": 2.56, "gap_type": "direct", "least_direct_gap_eV": 2.56, "band_gap_with_spin_orbit_eV": null}, "ground_state": {"method": "r²SCAN", "program": "dft", "energy_above_hull_meV_per_atom": 0, "band_gap_eV": 1.35, "band_gap_with_spin_orbit_eV": 1.23, "magnetic_order": "antiferromagnetic"}, "notes_on_the_results": {"notes": ["HSE06 with spin–orbit coupling isn't set up here for magnets. The change that the coupling makes in r²SCAN would leave a gap of 2.45 eV, but what it does to this partly filled shell there needn't hold in HSE06.", "The remaining notes are on the crystal's structure and ground state.", "The ground state's band edges weren't searched for again with spin–orbit coupling, so its gap with that may be too wide."]}, "run_times": {"this_property": ["HSE06 single point with band energies (40 atoms, 8 k-points, bands at 1 k-point, spin-polarised): 88 s on 32 vCPUs (Intel Xeon)."]}}